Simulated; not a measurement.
{"formula": "K2CrO4", "space_group": "Pnma", "property": "surface energy and band edges", "of": {"face": "(1 0 0)", "termination": "KO, with K at 1.14 Å beneath it as cut"}, "method": {"name": "r²SCAN on a slab, with HSE06 for the band edges that are marked so", "program": "dft", "known_error": "In our tests on ten faces, ionisation energies were on average 0.4 eV off in HSE06 and 0.8 in r²SCAN, and up to 1.1 and 1.7 too low (MgO), and seven faces' affinities 0.3 and 0.4 eV off on average, and up to 0.9 and 1.2; the surface energy is untested."}, "notes": ["The cut parts a slightly buckled plane of atoms, and a face that ends in the whole plane can have very different values.", "The cut breaks 26.4 K–O (2.68 to 3.22 Å) bonds per nm², for the two new faces together.", "The slab is bare and stoichiometric. A learned potential (PET-OMat) chose its cut and starting positions, from which r²SCAN relaxed it, with its middle held. A reconstruction may have been missed.", "The remaining notes are on the crystal's structure and ground state.", "In a chromate or an alkali metal's vanadate, the gap in r²SCAN can be too wide, as four were by 15 to 23% in our tests."], "caution": "Some of these results are doubtful; see the notes after them.", "structure": {"cell": {"a": 7.633, "b": 5.856, "c": 10.348}, "sites": [["K", "4c", 0.0128, 0.25, 0.198], ["K", "4c", 0.3364, 0.25, 0.9153], ["Cr", "4c", 0.2712, 0.25, 0.5781], ["O", "4c", 0.2001, 0.25, 0.4279], ["O", "4c", 0.4855, 0.25, 0.5813], ["O", "8d", 0.1959, 0.0214, 0.651]], "relaxed_in": "r²SCAN", "starting_structure": "a measured one from the Crystallography Open Database", "slab": {"atoms": 84, "thickness_A": 22.9, "surface_cell": {"a": 5.86, "b": 10.35, "gamma": 90.0}}}, "values": {"surface_energy_J_per_m2": 0.36, "ionisation_energy_eV": 5.92, "electron_affinity_eV": 2.58, "ionisation_energy_hse06_eV": 6.67, "electron_affinity_hse06_eV": 2.15, "gap_at_face_eV": 3.34, "tensile_surface_stress_averaged_over_directions_N_per_m": -0.1, "outer_atoms_move_out_from_slab_middle_A": {"O": -0.22, "K": -0.31}}, "ground_state": {"method": "r²SCAN", "program": "dft", "energy_above_hull_meV_per_atom": 0, "magnetic_order": "none"}, "notes_on_the_results": {"notes": ["Relaxing moves O atoms by up to 1.3 Å, so the values are of a face that has rearranged, and may no longer end as it was cut.", "Another cut of this face gives 0.37 J/m²."]}, "run_times": {"this_property": ["The learned potential PET-OMat, first guess at the structure, which DFT may not use (28 atoms): 10 s on 4 vCPUs (Intel Xeon).", "The learned potential PET-OMat, screening and relaxations of candidate slabs, 3 runs (at most 128 atoms): from 2.1 min (1 face) to 13 min (13 faces) on 16 vCPUs, summing to 20 min.", "r²SCAN relaxation in a fixed cell (28 atoms, 9 k-points, cell with vacuum, 6 steps): 36 s on 4 vCPUs (AMD EPYC).", "r²SCAN single point, 3 runs (28 atoms): from 13 s (36 k-points) to 63 s (12 k-points, cell with vacuum) on 4 vCPUs, summing to 90 s.", "r²SCAN relaxation in a fixed cell, 7 runs (cell with vacuum): from 29 s (56 atoms, 6 k-points, 6 steps) to 55 s (84 atoms, 6 k-points, 6 steps) on 16 vCPUs, summing to 4.4 min.", "r²SCAN single point, 10 runs (cell with vacuum): from 13 s (56 atoms, 6 k-points) to 48 s (84 atoms, 8 k-points) on 16 vCPUs, summing to 4.1 min.", "r²SCAN single point, 2 runs (28 atoms): 25 s (6 k-points, cell with vacuum) and 28 s (32 k-points) on 4 vCPUs (AMD EPYC).", "r²SCAN single point with band energies, 4 runs (cell with vacuum): from 54 s (84 atoms, 6 k-points, bands at 14 k-points) to 89 s (84 atoms, 8 k-points, bands at 18 k-points) on 16 vCPUs, summing to 4.4 min.", "r²SCAN single point with band energies (28 atoms, 18 k-points, bands at 1 k-point): 14 s on 4 vCPUs (AMD EPYC).", "HSE06 single point with band energies (28 atoms, 18 k-points, bands at 1 k-point): 17 s on 16 vCPUs (AMD EPYC).", "HSE06 single point, 4 runs (cell with vacuum): from 38 s (28 atoms, 6 k-points) to 2.4 min (56 atoms, 6 k-points) on 16 vCPUs, summing to 5.9 min.", "Together these used 11 vCPU-hours.", "These runs were for 4 cuts of its faces together."]}}